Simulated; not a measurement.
{"formula": "Y8SeS3", "space_group": "R-3m", "property": "magnetic moments under pressure", "method": {"name": "r²SCAN+rVV10, from cells of slightly less and more volume with the shape and atoms relaxed, at 0 K", "program": "dft", "known_error": "In our tests of r²SCAN on three strongly magnetic metals, the net moment's fall with pressure was within 12% of the measured one in two of them, but three times too small in YFe₂, and in 29 crystals whose d ln m/d ln V was 1 or more, another meta-GGA found no magnetic order in half, and typically differed by a factor of two in the rest."}, "caution": "The crystal's structure or ground state is in some doubt; see the notes after the results.", "structure": {"cell": {"a": 7.614, "c": 18.85}, "sites": [["Y", "6c", 0, 0, 0.2474], ["Y", "18h", 0.1621, 0.8379, 0.579], ["Se", "3a", 0, 0, 0], ["S", "9e", 0.5, 0, 0]], "relaxed_in": "r²SCAN+rVV10", "starting_structure": "a calculated one from the Alexandria database"}, "values": {"log_moment_slope_with_log_volume": 1.56, "hydrostatic_bulk_modulus_GPa": 63.8}, "ground_state": {"method": "r²SCAN+rVV10", "program": "dft", "energy_above_hull_meV_per_atom": 51, "magnetic_order": "antiferromagnetic"}, "notes_on_the_results": {"notes": ["With 2% less and more volume (steps of 0.02 in ln V), and the shape and atoms relaxed, in the same magnetic order, the pressure changes by +1.33 and −1.22 GPa, which is a bulk modulus of 63.8 GPa. Each 1% of volume changes a by 0.32% and c by 0.36%.", "The integral of the spin density's size, which is 0.33 μB per atom, changes by −3.02% when squeezed and by +3.22% when stretched, so d ln m/d ln V is 1.56.", "The remaining notes are on the crystal's structure and ground state.", "Only some starts reach its moments, and DFT often gives such a metal moments that the real one lacks, so this one's may not be real."]}, "run_times": {"this_property": ["r²SCAN+rVV10 relaxation in a fixed cell, 5 runs (12 atoms, 7×7×7 k-mesh, spin-polarised): from 41 s (1 step) to 89 s (4 steps) on 16 vCPUs (AMD EPYC), summing to 5.9 min."]}}